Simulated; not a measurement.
{"formula": "C8H11Cl2CuN2", "space_group": "P-1", "property": "spin–orbit splittings at the band edges", "method": {"name": "r²SCAN with spin–orbit coupling", "program": "dft", "known_error": "In our tests on 11 semiconductors with no atom heavier than tellurium, r²SCAN's split-off energies were typically 5% under the measured ones (in Carrier and Wei, arXiv:cond-mat/0403409), while its gaps are usually too narrow, and its spin splittings have had only one test against measurement (Sakano et al., arXiv:1205.3005)."}, "notes": ["The bands, and so the gap, were made self-consistent with spin–orbit coupling, with no atom moved.", "The crystal has an inversion, which with time reversal keeps every level twofold, so no band's spins are split.", "Coordinates of k are in the reciprocal axes of the conventional cell.", "The remaining notes are on the crystal's structure and ground state.", "r²SCAN binds monovalent Cu in halides too weakly against divalent Cu and the metal, by 0.3 to 0.5 eV for each Cu atom in our tests against measurement. So it makes the real CuCl, CuBr and CuI unstable, and halides with less Cu too stable.", "r²SCAN+rVV10 puts Cu's and Ag's filled d levels too high, so such a compound's gap is typically 0.6 to 1.1 eV too narrow, and can close."], "values": {"r²SCAN_gap_without_the_coupling_eV": 2.19, "r²SCAN_gap_with_the_coupling_eV": 2.18, "valence_top_at": "near k = (0.42, −0.17, 0)", "conduction_bottom_at": "zone-boundary point k = (0.5, 0.5, 0)", "valence_spin_splitting_meV": 0, "valence_spin_splitting_coefficient_α_eV_Å": 0, "conduction_spin_splitting_meV": 0, "conduction_spin_splitting_coefficient_α_eV_Å": 0}, "structure": {"cell": {"a": 6.634, "b": 8.425, "c": 9.322, "alpha": 78.57, "beta": 75, "gamma": 72.96}, "sites": [["N", "2i", 0.021, 0.205, 0.2477], ["N", "2i", 0.237, 0.0376, 0.0629], ["H", "2i", 0.0153, 0.8216, 0.2044], ["H", "2i", 0.0054, 0.4592, 0.1892], ["H", "2i", 0.1156, 0.5531, 0.3792], ["H", "2i", 0.1743, 0.6496, 0.5908], ["H", "2i", 0.2049, 0.3324, 0.0674], ["H", "2i", 0.2702, 0.1381, 0.5674], ["H", "2i", 0.2869, 0.1327, 0.9907], ["H", "2i", 0.2705, 0.9267, 0.0226], ["H", "2i", 0.3397, 0.4174, 0.4662], ["H", "2i", 0.3697, 0.8644, 0.4564], ["H", "2i", 0.4063, 0.2106, 0.2907], ["Cu", "2i", 0.4762, 0.4915, 0.1888], ["C", "2i", 0.0289, 0.065, 0.7443], ["C", "2i", 0.0798, 0.0605, 0.1852], ["C", "2i", 0.1305, 0.3416, 0.185], ["C", "2i", 0.1394, 0.7704, 0.628], ["C", "2i", 0.1887, 0.0402, 0.6182], ["C", "2i", 0.2465, 0.8894, 0.557], ["C", "2i", 0.2561, 0.4465, 0.3744], ["C", "2i", 0.2899, 0.3314, 0.2777], ["Cl", "2i", 0.2771, 0.6668, 0.9858], ["Cl", "2i", 0.3755, 0.3188, 0.7681]], "relaxed_in": "r²SCAN+rVV10", "starting_structure": "a measured one from the Crystallography Open Database"}, "ground_state": {"method": "r²SCAN+rVV10", "program": "dft", "energy_above_hull_meV_per_atom": 203, "magnetic_order": "none"}, "notes_on_the_results": {"notes": ["Without the coupling, neither edge is a threefold level that lies clear of the other bands, so no split-off energy is given.", "The remaining notes are on the crystal's structure and ground state.", "Its volume ends 5% smaller than in the measured structure from which it began. The calculation leaves out thermal and zero-point expansion."]}, "run_times": {"this_property": ["r²SCAN single point, 2 runs (48 atoms): 8 s (24 k-points) and 16 s (96 k-points) on 16 vCPUs (AMD EPYC).", "r²SCAN single point with band energies, 3 runs (48 atoms, 24 k-points): from 8 s (bands at 15 k-points) to 23 s (bands at 118 k-points) on 16 vCPUs (AMD EPYC), summing to 40 s.", "r²SCAN+SOC single point with band energies (48 atoms, 24 k-points, with a search for the band edges over many further k-points): 28 s on 16 vCPUs (AMD EPYC).", "Together these used 25 vCPU-minutes."]}}